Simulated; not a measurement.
{"film": "amorphous In–Ga–Zn oxide (In:Ga:Zn = 1:1:4)", "defect": "an oxygen vacancy", "method": "Plane-wave PAW DFT in VASP 6.6.1, with the potentials In_d, Ga_d_GW, Zn, O and H, at 450 eV, in a periodic amorphous cell of about 72 metal atoms, made self-consistent at the one k-point (¼, ¼, ¼). Each run begins with a rough one in PBEsol, which in a charged cell gives a BRMIX warning, as it starts from neutral atoms. Every run is a single point at a structure that r²SCAN relaxed in our DFT code, in a cell that a learned potential had quenched. A defect's structure is a minimum from a search about one site. It needn't be the lowest there, nor its charge the stable one. The cell has one defect for about 100 O, and a uniform background cancels any charge. Its O are matched to the perfect film's by the least movement, which also names any vacant site, and a distance from the defect is from the nearest of that site and its H. The O K edge is the absorption of X-rays by one O's 1s electron, in the dipole approximation, as the mean of three polarisations. The cell is made self-consistent, without spin, with a whole 1s electron or half of one taken from that O and from the cell, in the meta-GGA r²SCAN or LAK. With that density held, the empty levels are found at four special k-points. A line's energy is its level, plus the cost in total energy of the whole hole in the same functional, plus one constant for each method, which puts crystalline ZnO's highest peak at 537.6 eV, the median of seven published spectra, which span 1.1 eV. Lines are Gaussians, 1 eV wide at half height, and there are no vibrations or excitations of a second electron. Everything is for 528 to 548 eV. The edge is where the cross-section first reaches 0.25 Mb, the mean energy is weighted by it, and a peak is a maximum that stands out by 3% of the highest. An initial-state shift is the depth of r²SCAN's 1s level with no hole, less the mean in the perfect cell. For that, the levels of the half of the atoms that lie furthest from the defect are aligned with the perfect cell's. The O is the hydroxyl's, or at a vacancy the one within 4 Å whose level the vacancy changes most, up or down. It's compared with the O at the same site of the perfect film. A film's spectrum would be the mean over all its O. The initial-state shifts aren't corrected for the charged defect's periodic images or background. In, Ga and Zn count as bonded to O within 2.65, 2.35 and 2.5 Å, and to H within 2.45, 2.2 and 2.25, and H to O within 1.3.", "film's_making": "The film is modelled by 6 cubic, periodic and stoichiometric cells of 156 atoms, with no surface and no hydrogen of their own. A learned potential cooled each from a melt, at 10 K/ps from 1,900 to 700 K, at no pressure. 2 more of this film's cells were dropped for beginning to crystallise. r²SCAN relaxed the cells to zero pressure, though a cube keeps a shear stress of about 1 GPa, and aged them: it put a vacancy (neutral, and +2) or a proton at each O, or a hydride beside each metal atom, relaxed, undid that and relaxed again, and kept any form that was over 0.04 eV lower with no O–O or metal–metal bond. A wider search can still find lower ones. A sputtered or ALD film isn't made so, and its structure may differ.", "known_errors": "At three sites in r²SCAN with a whole hole, a 3×3×3 mesh in place of the four k-points changed the cross-section by 1% on average, and moved the edge and peaks by at most 0.1 eV, though a faint peak can come or go. No larger cell was tried, and no second code has repeated a spectrum.", "lab_check": "Six measured peaks of crystalline β-Ga₂O₃, In₂O₃ and Mg(OH)₂ were compared with our nearest ones. On the scale that we had fixed beforehand, from the highest peaks of ZnO and MgO, r²SCAN's with a whole hole were 1.0 eV off on average, or 30% of the peaks' spacing, which misses our bar of 15%. That matched different peaks of MgO, so after seeing the spectra we set the scale here on ZnO alone. On it the miss is 0.5 eV (15%) with a whole hole in either functional, which is no fresh test. Half a hole does as well on the oxides, but gives no separate first peak in the hydroxide. The heights weren't checked, and we found no measured spectrum of a film like these or of a defect.", "series": "O K edges: oxygen vacancies in amorphous In–Ga–Zn oxide (In:Ga:Zn = 1:1:4)", "cell": {"name": "cell 6, site 108", "atoms_with_no_defect": "In12 Ga12 Zn48 O84", "side_Å": 12.51, "film's_density_g/cm³": 5.7}, "charge": "+2", "metals_about_the_vacant_site_in_the_perfect_film": "InZn2", "atoms_within_4_Å_of_the_defect_or_described_below,_by_their_numbers_in_this_cell,_xyz_in_Å": "the vacant site: 0.00 0.00 0.00; Zn 70: -1.51 0.13 1.20; O 91: -0.54 2.00 0.77; Zn 45: 0.81 -2.07 0.14; Zn 29: 1.18 2.33 -0.03; O 135: -0.31 -0.62 2.63; O 111: 2.20 -1.23 1.12; O 101: 1.65 1.55 -1.75; In 1: 1.62 0.23 2.56; O 151: 1.92 -1.86 -1.44; O 79: -2.42 -1.68 0.98; O 82: -3.01 1.12 0.54; O 76: 2.42 1.82 1.45; In 9: -0.08 1.58 -3.00; Zn 27: -2.14 2.62 -0.34; O 127: -1.88 2.02 -2.20; O 85: 0.02 -0.41 -3.55; O 116: -0.28 -3.57 -0.12; Ga 16: 3.37 -1.58 -0.33; Zn 68: -2.22 -3.17 -0.28; Zn 28: 1.47 -1.62 -3.24; Zn 43: -0.78 2.98 2.44", "O": "atom 101", "is": "the most changed O within 4 Å", "neighbours_(and_how_many_O_each_metal_has)": "Ga at 1.87 Å (4 O), Zn at 1.94 Å (4 O), In at 2.13 Å (5 O)", "from_the_defect_Å": 2.86, "in_the_perfect_film": "Ga at 1.90 Å (4 O), Zn at 2.03 Å (4 O), Zn at 2.14 Å (4 O), In at 2.17 Å (4 O)", "moved_from_there_Å": 0.4, "initial-state_shift_in_r²SCAN_eV": -0.21, "of_which_the_change_from_the_perfect_film_eV": -0.68, "absorption_in_the_perfect_film": {"cross-section_in_Mb_at_every_0.5_eV_from_528_eV": {"r²SCAN, whole hole": "0.00 0.00 0.00 0.00 0.00 0.01 0.04 0.12 0.26 0.42 0.52 0.68 0.86 1.09 1.30 1.19 0.93 0.83 0.85 0.89 0.85 0.72 0.61 0.52 0.42 0.34 0.31 0.34 0.38 0.40 0.38 0.36 0.39 0.41 0.38 0.36 0.37 0.37 0.35 0.33 0.33", "r²SCAN, half a hole": "0.00 0.00 0.00 0.00 0.00 0.02 0.06 0.17 0.33 0.43 0.49 0.59 0.72 1.00 1.30 1.27 1.07 1.00 1.12 1.21 1.11 0.95 0.82 0.71 0.57 0.46 0.44 0.48 0.49 0.47 0.44 0.46 0.50 0.47 0.43 0.44 0.44 0.42 0.39 0.38 0.37", "LAK, whole hole": "0.00 0.00 0.00 0.00 0.00 0.01 0.05 0.13 0.27 0.42 0.53 0.69 0.87 1.12 1.28 1.12 0.90 0.80 0.81 0.84 0.80 0.68 0.57 0.50 0.41 0.33 0.30 0.33 0.37 0.39 0.37 0.35 0.38 0.40 0.36 0.35 0.37 0.36 0.34 0.32 0.32"}, "peaks_in_eV_(and_Mb)": {"r²SCAN, whole hole": "535.1 (1.31), 537.6 (0.89), 544.4 (0.41)", "r²SCAN, half a hole": "535.2 (1.33), 537.5 (1.21), 541.9 (0.50), 544.0 (0.50)", "LAK, whole hole": "535.0 (1.28), 537.6 (0.84), 544.4 (0.40)"}, "edge_eV": {"r²SCAN, whole hole": 531.96, "r²SCAN, half a hole": 531.76, "LAK, whole hole": 531.93}, "mean_energy_eV": {"r²SCAN, whole hole": 538.44, "r²SCAN, half a hole": 538.69, "LAK, whole hole": 538.38}}, "absorption_with_the_defect": {"cross-section_in_Mb_at_every_0.5_eV_from_528_eV": {"r²SCAN, whole hole": "0.00 0.00 0.00 0.00 0.01 0.04 0.13 0.26 0.41 0.55 0.75 0.86 0.90 0.98 0.99 0.85 0.73 0.77 0.79 0.69 0.61 0.57 0.52 0.47 0.46 0.45 0.43 0.40 0.38 0.38 0.40 0.42 0.42 0.45 0.47 0.44 0.41 0.40 0.36 0.32 0.31", "r²SCAN, half a hole": "0.00 0.00 0.00 0.01 0.03 0.08 0.17 0.30 0.42 0.54 0.68 0.75 0.85 1.01 1.06 0.96 0.93 0.98 0.98 0.91 0.80 0.74 0.68 0.63 0.61 0.59 0.54 0.49 0.48 0.49 0.47 0.46 0.52 0.57 0.53 0.50 0.49 0.45 0.39 0.36 0.36", "LAK, whole hole": "0.00 0.00 0.00 0.00 0.01 0.05 0.13 0.28 0.42 0.56 0.75 0.86 0.90 0.97 0.98 0.83 0.71 0.76 0.76 0.63 0.55 0.52 0.50 0.47 0.46 0.45 0.43 0.40 0.38 0.37 0.40 0.42 0.42 0.44 0.45 0.42 0.39 0.39 0.35 0.32 0.30"}, "peaks_in_eV_(and_Mb)": {"r²SCAN, whole hole": "534.8 (1.00), 536.8 (0.80), 544.9 (0.47)", "r²SCAN, half a hole": "534.9 (1.07), 536.7 (0.99), 544.5 (0.57)", "LAK, whole hole": "534.8 (1.00), 536.7 (0.79), 544.9 (0.46)"}, "edge_eV": {"r²SCAN, whole hole": 531.45, "r²SCAN, half a hole": 531.3, "LAK, whole hole": 531.42}, "mean_energy_eV": {"r²SCAN, whole hole": 538.46, "r²SCAN, half a hole": 538.67, "LAK, whole hole": 538.41}}, "change_from_the_perfect_film_eV": {"edge": {"r²SCAN, whole hole": -0.51, "r²SCAN, half a hole": -0.46, "LAK, whole hole": -0.51}, "mean energy": {"r²SCAN, whole hole": 0.02, "r²SCAN, half a hole": -0.02, "LAK, whole hole": 0.03}}, "run_times": ["r²SCAN ground state, with core levels and field gradients, in VASP, 2 runs (155 to 156 atoms): 611 to 728 s each on 16 vCPUs (Intel Xeon).", "r²SCAN single point with a core hole, and its absorption at that density, in VASP, 2 runs (155 to 156 atoms): 1,603 to 1,915 s each on 16 vCPUs (AMD EPYC, Intel Xeon).", "r²SCAN single point with half a core hole, and its absorption at that density, in VASP, 2 runs (155 to 156 atoms): 1,491 to 2,061 s each on 16 vCPUs (AMD EPYC, Intel Xeon).", "LAK single point with a core hole, and its absorption at that density, in VASP, 2 runs (155 to 156 atoms): 1,865 to 1,912 s each on 16 vCPUs (Intel Xeon).", "LAK ground state, with core levels and field gradients, in VASP, 2 runs (155 to 156 atoms): 534 to 721 s each on 16 vCPUs (AMD EPYC, Intel Xeon)."]}